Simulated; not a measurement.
{"formula": "KNaS", "space_group": "Pnma", "property": "point defect", "of": {"defect": "K vacancy"}, "method": {"name": "r²SCAN supercell at one k-point, searched from several starting structures in PBEsol, corrected for its size, and set against HSE06's band edges", "program": "VASP 6.6.1, with our DFT code for the band edges and the permittivity, and pydefect 0.10.1 for the correction", "known_error": "This sort of defect wasn't checked systematically, but donors' levels deeper than 0.1 eV were 0.4 eV from measured ones on average, and anion vacancies' 0.6 eV, and localised holes were up to 0.8 eV too deep; formation energies were 0.5 eV off for Schottky and Frenkel pairs, nearly all in halides, and a like calculation of neutral oxygen vacancies was 0.8 eV off."}, "notes": ["Charges from +1 to −1 were calculated, in a supercell of 48 atoms whose images lie 11.4 Å apart. There, at one mean-value k-point, away from Γ, VASP relaxed five defect structures with PBEsol, and then, with r²SCAN, the best at each charge that the defect held. A relaxation stops, often at its first step in the second functional, once it is predicted to gain under 4 meV more in the first or 8 meV in the second, and that gain is counted. One that runs out of steps may have up to 50 meV left. The size correction (after Kumagai and Oba) uses a static permittivity of 7.4 to 8.1 by axis.", "Aligned by the mean electrostatic potential, HSE06's valence-band top lies 0.43 eV below r²SCAN's, and its conduction-band bottom 0.04 eV below r²SCAN's, whose gap is 3.23 eV with the supercell's settings. Unless it is said below, a deep level stays put while those edges move, so its depth changes by that edge's shift.", "The remaining notes are on the crystal's structure and ground state.", "The gap in r²SCAN is typically 20 to 30% too narrow, by our tests."], "caution": "Some of these results are doubtful; see the notes after them.", "values": {"host_band_gap_eV": 3.62, "stable_charges": [0, -1], "further_charges_may_be_stable": true, "transition_levels": [{"charges": "0/-1", "above_valence_band_eV": 0.93, "below_conduction_band_eV": 2.68, "kind": "hole localised at the defect"}], "formation_energy_with_fermi_level_at_valence_band_top_eV": {"0": 1.02, "-1": 1.95}, "formation_energy_with_fermi_level_in_mid_gap_eV": 0.15, "growth_for_these_energies": {"favours_the_defect": "most", "chemical_potentials_from_elements_at_0_K_eV": {"K": -1.73}, "in_equilibrium_with": ["solid Na₂S from the Materials Project", "solid K₂S₂ from the Materials Project"]}, "opposite_growth": {"chemical_potentials_from_elements_at_0_K_eV": {"K": 0.0}, "in_equilibrium_with": ["elemental K"], "adds_to_formation_energy_eV": 1.73}, "unpaired_electrons": {"0": 1, "-1": 0}, "capture_of_a_carrier": {"charge_before": 0, "captures": "electron", "zero_phonon_line_eV": 2.68, "relaxation_energy_eV": 0.63, "mean_phonon_energy_meV": 25, "huang_rhys_factor": 25.1, "classical_barrier_to_nonradiative_capture_eV": 1.68, "emission_peak_if_radiative_eV": 2.06, "emission_width_at_300_K_eV": 0.44}}, "structure": {"cell": {"a": 7.783, "b": 4.632, "c": 8.297}, "sites": [["K", "4c", 0.0121, 0.25, 0.1845], ["Na", "4c", 0.146, 0.25, 0.5757], ["S", "4c", 0.282, 0.25, 0.8953]], "relaxed_in": "r²SCAN", "starting_structure": "a calculated one from the Materials Project"}, "ground_state": {"method": "r²SCAN", "program": "our DFT code", "energy_above_hull_meV_per_atom": 0, "magnetic_order": "none"}, "notes_on_the_results": {"notes": ["At the level (0/−1) the hole is localised on a single S (one with 4 K and 4 Na neighbours). Its energy is taken from the orbital that it empties, in the distorted cell with that orbital filled, since r²SCAN would spread it out, and moves with the valence-band top from r²SCAN to HSE06. It isn't known whether the defect can turn positive, since no starting structure put a second hole into the first one's distortion.", "At a charge of −1, its 5 nearest S (at first 3.19 to 3.32 Å away) move about 0.15 Å outwards, its 6 nearest Na (at first 3.29 to 3.64 Å away) move about 0.2 Å inwards, and its 2 nearest K (at first 3.84 Å away) move about 0.2 Å inwards. At a charge of 0 the defect has the localised hole. 76% of its orbital is on one S, with 9% on another S nearby. The first S's 4 bonds to Na, of 2.77 to 2.80 Å, lengthen by between 0.10 and 0.13 Å, and its 4 bonds to K, of 3.25 Å, lengthen by between 0.07 and 0.17 Å.", "At a charge of 0 the defect can capture an electron from the conduction-band bottom, which frees 2.68 eV. The atoms then move, by 2.5 amu^½ Å in mass-weighted distance, and give 0.63 eV to phonons, so the emission peaks at 2.06 eV. Of that relaxation, 0.33 eV is the correction for the cell's size, mostly for the ions' polarisation beyond it. The motion and its forces are only those within the cell. By the forces that set off that motion, the phonons' mean energy is 25 meV, and so the Huang–Rhys factor is 25. That makes the band 0.29 eV wide at half its height in the cold, and 0.44 eV at 300 K. The two states' parabolas cross 1.7 eV up, which is the classical barrier to capture without light. Any error in HSE06's gap passes into these energies. Stiff modes rule the phonons' mean energy, so the Huang–Rhys factor is a lower bound. In our tests in GaN, this method's emission peaks were 0.15 to 0.9 eV too low.", "By this method a hole also traps itself in the perfect crystal, by 0.27 eV, so no more than the rest of its depth binds it to the defect.", "With the Fermi level less than 1.66 eV below the conduction-band bottom its energy is below zero, so it would form until it had pushed the Fermi level back.", "HSE06 often makes so wide a gap too narrow, by a few tenths of an eV or, in the widest, by over 2 eV, so levels may lie further from one edge or both than is given, and one just inside the true gap may be missed. The edges' error also passes into the formation energies of charged states, and of those with a shallow or localised carrier."]}, "run_times": {"this_property": ["Our DFT code, r²SCAN single point (12 atoms, 45 k-points): 6 s on 4 vCPUs (Intel Xeon Platinum 8488C).", "Our DFT code, HSE06 single point (12 atoms, 16 k-points): 25 s on 16 vCPUs (Intel Xeon).", "Our DFT code, r²SCAN single point with band energies (12 atoms, 72 k-points, bands at 4 k-points): 12 s on 4 vCPUs (Intel Xeon).", "Our DFT code, r²SCAN DFPT Γ-point phonons, permittivity and Born charges with their ground state (12 atoms, 45 k-points, further k-points of its own for the field's response): 42 s on 4 vCPUs (AMD EPYC 9R45).", "pydefect, finite-size charge corrections, 11 runs: 2 to 3 s each on 4 vCPUs (AMD EPYC), summing to 24 s.", "Its runs, timed or not, include those on the perfect crystal, and any on an element, but not those behind its hull of competing phases."]}}